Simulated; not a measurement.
{"formula": "LiSmO2", "space_group": "P2_1/c", "property": "large polarons", "method": {"name": "r²SCAN, by Fröhlich's model and Feynman's solution of it, from the band masses, the Born charges and the vibrations at Γ", "program": "our DFT code", "known_error": "In our tests on six simple semiconductors and halides, the electrons' coupling lay within 20% of the value that follows from measurements in five (listed by Devreese, arXiv:cond-mat/0004497) and was half of it in CuCl (whose measured phonon we took from memory), and holes, edges of d or f bands and compounds of Pb, Bi or Po weren't tested; none of those tests used our PAW files with 4f in the core."}, "notes": ["With 4f held in the core, the band edges are those of the other electrons, and the real crystal may have a 4f level between them.", "Masses are in electron masses, at the polar phonons' energy from each band edge, and α is the Fröhlich coupling. The model leaves out short-range forces, which can trap a carrier whatever its α.", "Here k is in the reciprocal vectors of the cell that is given.", "The remaining notes are on the crystal's structure and ground state.", "Sm is calculated as trivalent, with its 4f electrons held in the core, so their moment and levels are left out. Its PAW file is pslibrary's, regenerated with an added f projector that was set by agreement with VASP.", "Sm's empty 4f level may really lie below the conduction band, and narrow the gap.", "The gap in r²SCAN is usually too narrow, unless a real 4f level lies inside it."], "caution": "The crystal's structure or ground state is in some doubt; see the notes after the results.", "structure": {"cell": {"a": 5.686, "b": 5.995, "c": 5.675, "beta": 102.68}, "sites": [["Li", "4e", 0.1629, 0.1394, 0.1775], ["Sm", "4e", 0.2985, 0.5699, 0.1959], ["O", "4e", 0.072, 0.6331, 0.7956], ["O", "4e", 0.4143, 0.2387, 0.9835]], "relaxed_in": "r²SCAN", "starting_structure": "a calculated one from the Materials Project"}, "values": {"electron_frohlich_coupling": 3.57, "electron_polaron_binding_meV": 259, "electron_polaron_mass_m_e": 4.6, "hole_frohlich_coupling": 3.62, "hole_polaron_binding_meV": 263, "hole_polaron_mass_m_e": null, "mean_longitudinal_polar_phonon_meV": 69}, "ground_state": {"method": "r²SCAN", "program": "our DFT code", "energy_above_hull_meV_per_atom": 0, "magnetic_order_without_4f_moments": "none"}, "notes_on_the_results": {"notes": ["ε∞ is 4.04 and ε₀ is 17.6, and 1/ε∞ − 1/ε₀, as a mean over directions, is 0.190. The longitudinal polar modes that screen most lie between 52 and 84 meV.", "Electrons, at the zone-boundary point k = (0.5, 0, 0): the conductivity mass is 1.5, and α uses ⟨√m⟩² = 1.8. Summed over the polar modes, α is 3.57, and with a mean phonon of 69 meV the length √(ħ/2mω) is 5.5 Å. The polaron is bound by 259 meV, and its mass is 4.6. With the band's anisotropy, the coupling adds to the polaron's mass, to first order, as α = 4.78 would in a round band. By direction and band, the masses run from about 0.64 to 7.8 or more, so one mass stands for them only roughly. So heavy a carrier, with so short a length, may really be a small polaron, which this model doesn't describe. The band is no ellipsoid, and by a rough estimate its warping could change the polaron's mass by a tenth to a fifth.", "Holes, at Γ: the conductivity mass is 1.6, and α uses ⟨√m⟩² = 1.9. Summed over the polar modes, α is 3.62, and with a mean phonon of 69 meV the length √(ħ/2mω) is 5.4 Å. The polaron is bound by 263 meV, and its mass is 4.9. With the band's anisotropy, the coupling adds to the polaron's mass, to first order, as α = 4.85 would in a round band. By direction and band, the masses run from about 0.59 to 6.5 or more, so one mass stands for them only roughly. So heavy a carrier, with so short a length, may really be a small polaron, which this model doesn't describe. The band is no ellipsoid, and by a rough estimate its warping could change the polaron's mass by over a fifth. So the polaron's mass counts as no value.", "Each band within 0.12 eV of an edge is calculated out to 0.4 Å⁻¹ from it, and interpolated smoothly between the calculated directions. The conductivity mass is from the carriers' mean squared speed in those bands, by Boltzmann's weights. Their kT is set to two fifths of the phonons' energy, so that a parabolic band's current would be carried at that energy.", "For the coupling and the range of masses, a band is taken as a parabola in each direction, which understates α and the polaron's mass where it flattens further out. Where it doesn't reach the phonons' energy, the parabola is fitted where it comes nearest to that, and is rough. In the coupling, a split-off band counts by its Boltzmann factor at 300 K, or is left out if it's over 0.04 eV away and flat in some direction. A polaron's mass is the conductivity mass times the factor that Feynman's whole solution gives for the ellipsoid that best fits its band.", "The remaining notes are on the crystal's structure and ground state.", "Only estimates put some other structures of this formula higher, so one may still be lower. They rest partly on a stored DFT result in VASP's r²SCAN, shifted by a fit to the scale of our DFT code's r²SCAN, and partly on a structure that a learned potential relaxed, and DFT didn't."]}, "run_times": {"this_property": ["Our DFT code, r²SCAN DFPT Γ-point phonons, permittivity and Born charges with their ground state (16 atoms, 48 k-points, 4×4×4 k-mesh for the field's response in a reduced basis, 128-point k-mesh for the sum of the electric susceptibility): 4.2 min on 16 vCPUs (AMD EPYC).", "Our DFT code, r²SCAN single point with band energies, 2 runs (16 atoms, 48 k-points, bands at 105 k-points): 5 to 7 s each on 16 vCPUs (AMD EPYC).", "Our DFT code, r²SCAN single point with band energies (16 atoms, 48 k-points, bands at 169 k-points): 14 s on 16 vCPUs (Intel Xeon).", "Together these used 74 vCPU-minutes."]}}